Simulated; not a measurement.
{"formula": "Ti3CrRh2", "space_group": "Cmmm", "property": "Bader charges", "method": {"name": "r²SCAN, with Bader's analysis of the density", "program": "our DFT code", "known_error": "In our tests on over 100 crystals, our DFT code's and VASP's mean charges of an element differed by 0.01 e in the median, and by about 0.3 e at most, in perchlorates, where our DFT code's match a calculation with all the electrons."}, "notes": ["A Bader charge is not an oxidation state: in a salt it's usually smaller, and in an alloy it also counts how the atoms share the space.", "Our own script averages the atoms' charges, and gives any maximum of the density on a bond between two like atoms of a non-metal or metalloid to those atoms.", "Electrons between the atoms, as in an electride, count as an atom's unless the density has a maximum there.", "The remaining notes are on the crystal's structure and ground state.", "r²SCAN puts the magnetic metals Cr, Fe and Co too low in energy beside many of their compounds, so one that has been made can seem unstable, most of all where that element is among its competing phases."], "structure": {"cell": {"a": 4.35, "b": 12.863, "c": 3.06}, "sites": [["Ti", "2a", 0, 0, 0], ["Ti", "4i", 0, 0.3417, 0], ["Cr", "2c", 0.5, 0, 0.5], ["Rh", "4j", 0, 0.1679, 0.5]], "relaxed_in": "r²SCAN", "starting_structure": "a guess, made by putting other elements into another crystal's structure, and relaxing or resizing it with learned potentials"}, "values": {"mean_charges_e": {"Ti": 1.29, "Cr": -0.66, "Rh": -1.6}, "mean_basin_volumes_Å3": {"Ti": 9.8, "Cr": 15.3, "Rh": 20.4}}, "ground_state": {"method": "r²SCAN", "program": "our DFT code", "energy_above_hull_meV_per_atom": 9, "magnetic_order": "none"}, "run_times": {"this_property": ["Our DFT code, r²SCAN single point with Bader charges (6 atoms, 1,080 k-points): 24 s on 4 vCPUs (AMD EPYC)."]}}